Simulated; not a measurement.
{"formula": "CoSn3", "space_group": "Cmce", "property": "magnetic moments under pressure", "method": {"name": "r²SCAN, from cells of slightly less and more volume with the shape and atoms relaxed, at 0 K", "program": "dft", "known_error": "In our tests of r²SCAN on three strongly magnetic metals, the net moment's fall with pressure was within 12% of the measured one in two of them, but three times too small in YFe₂, and in 29 crystals whose d ln m/d ln V was 1 or more, another meta-GGA found no magnetic order in half, and typically differed by a factor of two in the rest."}, "notes": ["The values leave out spin–orbit coupling.", "The remaining notes are on the crystal's structure and ground state.", "r²SCAN puts the magnetic metals Cr, Fe and Co too low in energy beside many of their compounds, so one that has been made can seem unstable, most of all where that element is among its competing phases. r²SCAN puts grey tin, the reference for Sn, about 0.1 eV per atom too far below white tin, the metal (against the real difference in Mehl et al., arXiv:2010.07168). So a metal's formation energy can be about 0.1 eV too high for each Sn atom, as our fit to measured intermetallics also finds, with a wide scatter. That changes its energy above the hull only where elemental Sn is a competing phase.", "r²SCAN can give a metal moments that are too large, or that the real one lacks, and can choose the wrong order."], "caution": "Some of these results are doubtful; see the notes after them.", "values": {"log_moment_slope_with_log_volume": 4.67, "hydrostatic_bulk_modulus_GPa": 46.9}, "structure": {"cell": {"a": 17.208, "b": 6.259, "c": 6.277}, "sites": [["Co", "8d", 0.0789, 0, 0], ["Sn", "8f", 0, 0.162, 0.3386], ["Sn", "16g", 0.1652, 0.203, 0.7041]], "relaxed_in": "r²SCAN", "starting_structure": "a calculated one from the Materials Project"}, "ground_state": {"method": "r²SCAN", "program": "dft", "energy_above_hull_meV_per_atom": 91, "magnetic_order": "antiferromagnetic"}, "notes_on_the_results": {"notes": ["With 2% less and more volume (steps of 0.02 in ln V), and the shape and atoms relaxed, in the same magnetic order, the pressure changes by +1.03 and −0.85 GPa, which is a bulk modulus of 46.9 GPa. Each 1% of volume changes a by 0.52%, b by 0.25% and c by 0.23%.", "The integral of the spin density's size, which is 0.34 μB per atom, changes by −10.27% when squeezed and by +8.42% when stretched, so d ln m/d ln V is 4.67.", "Its elastic constants didn't settle whether the structure is mechanically stable, and these results are for it with its symmetry kept.", "The remaining notes are on the crystal's structure and ground state.", "An estimate puts this formula's other structure higher. It rests on a stored DFT result in the DFT code's r²SCAN."]}, "run_times": {"this_property": ["r²SCAN relaxation in a fixed cell, 8 runs (32 atoms, 128 k-points, spin-polarised): from 4.5 min (6 steps) to 23 min (5 steps) on 16 vCPUs, summing to 1.7 h."]}}